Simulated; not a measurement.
{"formula": "Na2UB2O7", "space_group": "C2/c", "property": "relaxed structure and formation energy", "method": {"name": "r²SCAN", "program": "dft", "known_error": "On compounds of Pa to Cm in our tests, with or without rVV10, it missed over 50 measured formation enthalpies by 0.07 to 0.08 eV per atom and 147 volumes by 2.2% on average. Its competing phases and elements may have used any of our builds. Put on one zero, their energies agreed within 0.13 meV per atom in nine of ten, but about one magnetic run in fifty ended in another state."}, "notes": ["A learned potential took the relaxation's first steps, and DFT finished it. No distortion of lower symmetry was looked for, except any that an order of spins or orbitals brings, so the crystal may be unstable against one.", "The values with spin–orbit coupling rest on a further run, with no atom moved. All the others leave it out. With Pa to Cm we haven't tested the coupling's effect on the formation energy against measurement, and it can differ much between functionals and between programs.", "The hull is built from a list of measured and predicted phases of these elements, in the same method. Most of those were relaxed by a learned potential and then loosely by DFT, which in a few left the potential's cell as it was.", "In our tests the cohesive energies of Th to Cm missed by up to 1 eV per atom.", "A label such as O1 counts that element's sites, in the structure's order.", "The formation energy is relative to bcc Na, α-U, α-rhombohedral B and O₂ molecules.", "Our list of phases has no other structure of this formula, so none was compared.", "Uranium has no stable isotope, so this crystal is radioactive.", "Where empty 5f levels set the gap, that in r²SCAN can be far narrower than a hybrid functional's, and we haven't tested it against measurement.", "With spin–orbit coupling a gap in r²SCAN is usually too narrow, so it needn't be nearer the real one than the gap without."], "values": {"formation_energy_eV_per_atom": -2.762, "energy_above_hull_meV_per_atom": 0, "cohesive_energy_eV_per_atom": 6.09, "band_gap_eV": 2.32, "gap_is_direct": true, "least_direct_gap_eV": 2.32, "density_g_per_cm3": 4.66, "volume_Å3_per_atom": 12.41, "magnetic_order": "none", "formation_energy_with_spin_orbit_eV_per_atom": -2.777, "band_gap_with_spin_orbit_eV": 2.16, "least_direct_gap_with_spin_orbit_eV": 2.16, "dimensions_of_bonding": 3, "is_polar": false, "nearest_neighbours_Å": {"B–O": 1.35, "U–O": 1.84, "Na–O": 2.38}, "neighbours": {"Na": "7 O (6 at 2.38 to 2.51 and 1 at 3.00 Å) [2 more O at 3.37 to 3.47 Å]", "U": "6 O (2 at 1.84, 2 at 2.23 and 2 at 2.26 Å, the nearest two 180° apart) [UO₆ octahedron, uneven bonds, angles 86 to 94°]", "B": "3 O (1 at 1.35, 1 at 1.36 and 1 at 1.41 Å)", "O1": "2 B at 1.41 Å (127° apart) and 2 Na at 2.50 Å", "O2": "1 B at 1.35 Å, 1 U at 2.26 Å and 2 Na at 2.40 and 2.51 Å", "O3": "1 B at 1.36 Å, 1 U at 2.23 Å and 2 Na at 2.38 and 3.00 Å", "O4": "1 U at 1.84 Å and 2 Na at 2.43 and 2.48 Å"}, "shortest_distances_of_other_pairs_Å": {"Na–B": 3.13, "Na–Na": 3.3, "Na–U": 3.47}, "lowest_mixture_of_other_formulas": [{"formula": "Na2B4O7", "space_group": "P-1", "share_of_atoms": 0.542, "formation_energy_eV_per_atom": -2.533, "structure_is_from": "the Materials Project"}, {"formula": "Na2U2O7", "space_group": "C2/m", "share_of_atoms": 0.458, "formation_energy_eV_per_atom": -3.025, "structure_is_from": "the Materials Project"}], "energy_above_that_mixture_meV_per_atom": -3}, "structure": {"cell": {"a": 11.518, "b": 5.017, "c": 10.866, "beta": 108.45}, "sites": [["Na", "8f", 0.0987, 0.253, 0.6682], ["U", "4c", 0.25, 0.25, 0], ["B", "8f", 0.0713, 0.2476, 0.3653], ["O", "4e", 0, 0.122, 0.25], ["O", "8f", 0.0912, 0.486, 0.87], ["O", "8f", 0.118, 0.0866, 0.4707], ["O", "8f", 0.2159, 0.3555, 0.1472]], "relaxed_in": "r²SCAN", "before_relaxation": {"source": "a guess, made by putting other elements into another crystal's structure, and relaxing or resizing it with learned potentials", "space_group": "C2/c", "cell": {"a": 11.497, "b": 5.016, "c": 11.026, "beta": 110.02}, "sites": [["Na", "8f", 0.1, 0.2504, 0.6687], ["U", "4c", 0.25, 0.25, 0], ["B", "8f", 0.0711, 0.2461, 0.3657], ["O", "4e", 0, 0.1189, 0.25], ["O", "8f", 0.0921, 0.4872, 0.8684], ["O", "8f", 0.1165, 0.0863, 0.4719], ["O", "8f", 0.2159, 0.3656, 0.1443]]}}, "notes_on_the_results": {"notes": ["Through its 7 O, Na shares a face with 1 Na, edges with 1 Na, 2 U and 1 B, and corners with 2 Na, 2 U and 4 B. Through its 6 O, U shares edges with 4 Na, and corners with 4 Na and 4 B. Through its 3 O, B shares an edge with 1 Na, and corners with 4 Na, 2 U and 1 B (B–O–B 127°).", "The relaxed crystal is itself among the listed phases, one built by analogy with a form of K₂UB₂O₇.", "No moments survive from a start with parallel spins.", "The band gap is direct, at Γ. The conduction bands are as low at the zone-boundary point k = (0.5, 0.5, −0.5), to within 0.01 eV. Here k is in the reciprocal axes of the conventional cell."]}, "run_times": {"relaxation_and_ground_state": ["The learned potential PET-OMat, first guess at the structure, which DFT may not use (24 atoms): 14 s on 4 vCPUs (AMD EPYC).", "r²SCAN single point, 2 runs (24 atoms): 12 s (36 k-points, spin-polarised) and 12 s (128 k-points) on 16 vCPUs (Intel Xeon).", "r²SCAN single point (24 atoms, 24 k-points): 19 s on 4 vCPUs (Intel Xeon).", "r²SCAN relaxation (24 atoms, 36 k-points, 9 steps): 44 s on 16 vCPUs (Intel Xeon).", "r²SCAN single point with band energies, 2 runs (24 atoms, 36 k-points): 7 s (bands at 18 k-points) and 15 s (bands at 77 k-points) on 16 vCPUs (Intel Xeon).", "r²SCAN+SOC single point with band energies, 2 runs (24 atoms, 24 k-points): 16 s (bands at 12 k-points) and 18 s (with a search for the band edges over many further k-points) on 16 vCPUs (Intel Xeon).", "Together these used 35 vCPU-minutes."]}}